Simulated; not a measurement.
{"formula": "La2MgMoO6", "space_group": "P-1", "property": "electronic permittivity and Born charges", "method": {"name": "HSE06 perturbation theory, with the ions held, on the structure from r²SCAN+U (U = 2.7 eV on Mo), in its magnetic order", "program": "dft", "known_error": "In our tests of HSE06 on 15 magnetic insulators, beside four in which it gave no value or didn't finish, the electronic permittivity was typically 6% from the measured one, and no crystal's mean error was much over 10%, except in two compounds of Eu, whose values were 20 and 51% too high, but no tested crystal had a moment on a 4d or 5d metal."}, "notes": ["The indices and the reflectance, at normal incidence, hold well below the gap and above the vibrations, and the polarisability is by Clausius and Mossotti's relation. A single permittivity is a mean over directions, and the single index and the reflectance follow from the mean electronic permittivity. The principal indices are listed lowest first, and the birefringence is their spread.", "Tensors have x along a and y in the plane of a and b, and a Born tensor is that of the atom at its site's listed position, with a row for each direction of the field. An element's sites are numbered in the structure's order.", "The structure's stability wasn't tested in HSE06.", "The remaining notes are on the crystal's structure and ground state.", "The gap in r²SCAN+U may be too narrow, but a U on Mo or W can also open a gap in a crystal that is really a metal.", "r²SCAN+U can choose the wrong magnetic order, or give one to a crystal that really has none."], "caution": "The crystal's structure or ground state is in some doubt; see the notes after the results.", "structure": {"cell": {"a": 5.607, "b": 5.604, "c": 5.598, "alpha": 90.17, "beta": 118.8, "gamma": 119.79}, "sites": [["La", "2i", 0.4898, 0.7377, 0.2357], ["Mg", "1a", 0, 0, 0], ["Mo", "1g", 0, 0.5, 0.5], ["O", "2i", 0.0138, 0.6993, 0.8088], ["O", "2i", 0.0888, 0.8392, 0.3488], ["O", "2i", 0.4966, 0.3063, 0.1987]], "relaxed_in": "r²SCAN+U (U = 2.7 eV on Mo)", "starting_structure": "a calculated one from the Alexandria database"}, "values": {"electronic_permittivity": 4.62, "refractive_index": 2.15, "principal_refractive_indices": [2.122, 2.144, 2.185], "birefringence": 0.064, "reflectance_below_the_gap": 0.133, "electronic_polarisability_Å3_per_formula_unit": 16.6, "electronic_permittivity_tensor": [[4.55, -0.07, -0.07], [-0.07, 4.62, 0.06], [-0.07, 0.06, 4.7]], "born_charges_e": [{"site": "La", "mean": 4.25, "tensor": [[4.22, -0.06, -0.03], [-0.06, 4.13, 0.58], [0.03, 0.1, 4.4]]}, {"site": "Mg", "mean": 2.46, "tensor": [[2.41, -0.02, -0.05], [-0.02, 2.56, -0.17], [-0.09, 0.13, 2.4]]}, {"site": "Mo", "mean": 4.32, "tensor": [[3.59, -0.25, -0.52], [-0.28, 4.71, -0.64], [-0.6, 0.26, 4.67]]}, {"site": "O1", "mean": -2.56, "tensor": [[-2.67, -0.01, 0.59], [0.05, -2.09, -0.1], [0.56, -0.18, -2.92]]}, {"site": "O2", "mean": -2.59, "tensor": [[-1.87, 0.05, 0.07], [0.03, -3.56, 0.01], [0.05, 0.02, -2.34]]}, {"site": "O3", "mean": -2.49, "tensor": [[-2.68, 0.16, -0.34], [0.13, -2.1, -0.07], [-0.3, -0.14, -2.67]]}]}, "ground_state": {"method": "r²SCAN+U", "program": "dft", "energy_above_hull_meV_per_atom": 0, "magnetic_order": "antiferromagnetic"}, "notes_on_the_results": {"notes": ["The remaining notes are on the crystal's structure and ground state.", "Learned potentials relaxed some other structures of this formula and put them higher, and DFT didn't calculate them, so one may still be lower."]}, "run_times": {"this_property": ["HSE06 single point (20 atoms, 24 k-points, spin-polarised): 7.9 min on 16 vCPUs (AMD EPYC).", "HSE06 DFPT permittivity and Born charges with their ground state (20 atoms, 24 k-points, further k-points of its own for the field's response, spin-polarised): 5.9 min on 32 vCPUs (AMD EPYC).", "Together these used 5.3 vCPU-hours."]}}